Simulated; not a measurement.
{"formula": "KBePO4", "space_group": "Pna2_1", "property": "point defect", "of": {"defect": "F on O's site", "site": ["O", "4a", 0.009, 0.5914, 0.0126]}, "method": {"name": "HSE06 supercell at one k-point, with the atoms held where r²SCAN left them after a search in PBEsol, and corrected for its size", "program": "VASP 6.6.1, with our DFT code for the band gap and the permittivities, and pydefect 0.10.1 for the correction"}, "notes": ["Only the nearest neighbours are listed, so longer bonds may be left out.", "The remaining notes are on the crystal's structure and ground state.", "The gap in r²SCAN is typically 20 to 30% too narrow, by our tests."], "caution": "Some of these results are doubtful; see the notes after them.", "structure": {"cell": {"a": 8.342, "b": 8.503, "c": 4.93}, "sites": [["K", "4a", 0.0019, 0.2133, 0], ["Be", "4a", 0.1836, 0.4113, 0.5112], ["P", "4a", 0.191, 0.5813, 0.0126], ["O", "4a", 0.009, 0.5914, 0.0126], ["O", "4a", 0.241, 0.2388, 0.6096], ["O", "4a", 0.2474, 0.043, 0.2255], ["O", "4a", 0.2486, 0.4513, 0.2085]], "relaxed_in": "r²SCAN", "starting_structure": "a measured one from the Crystallography Open Database"}, "values": {"host_band_gap_eV": 7.21, "stable_charges": [1, -1], "transition_levels": [{"charges": "+1/-1", "above_valence_band_eV": 4.45, "below_conduction_band_eV": 2.76}]}, "ground_state": {"method": "r²SCAN", "program": "our DFT code", "energy_above_hull_meV_per_atom": 0, "magnetic_order": "none"}, "notes_on_the_results": {"notes": ["Charges from +1 to −1 were calculated, in a supercell of 56 atoms whose images lie 9.7 Å apart. There, at one mean-value k-point, away from Γ, VASP relaxed 14 defect structures with PBEsol, and then, with r²SCAN, the best at each charge that the defect held. A relaxation stops, often at its first step in the second functional, once it is predicted to gain under 4 meV more in the first or 8 meV in the second, and that gain is counted. One that runs out of steps may have up to 50 meV left. The size correction (after Kumagai and Oba) uses a static permittivity of 6.0 to 7.0 by axis. Of three sites it is on the one that is lowest at a charge of +1, by 0.12 and 0.12 eV in PBEsol. Its other charges were started only there, and on another site its levels may differ. Of the four sites that O has, only three were calculated.", "VASP then ran HSE06 on three of the defect's structures and on the perfect cell, with the atoms held. Those are the states that were stable in r²SCAN or might become so, and the hybrid hasn't tested any other charge. The valence-band top is the perfect cell's highest level, moved by r²SCAN's step from its k-point to the true top, and the gap of 7.2 eV is HSE06's by our DFT code.", "As the Fermi level rises through the gap, the defect's charge goes from +1 to −1. (+1/−1) lies 4.45 eV above the valence-band top and 2.76 eV below the conduction-band bottom. It takes more than one electron at once (negative U), and there the charge 0 lies 0.45 eV higher.", "Counting from the valence-band top, the study from r²SCAN's energies, in the same gap, has (+1/−1) at 4.36 eV.", "At a charge of +1, it has 1 P at 1.60 Å, where O had 1 P at 1.52 Å and 1 Be at 1.61 Å (of which 1 Be is now 2.04 Å away). At a charge of −1, it has 1 Be at 1.49 Å, where O had 1 P at 1.52 Å and 1 Be at 1.61 Å (of which 1 P is now 2.97 Å away), and lies 0.3 Å off the site, and one P atom has moved 1.1 Å away from the defect's site.", "HSE06 often makes so wide a gap too narrow, by a few tenths of an eV or, in the widest, by over 2 eV, so levels may lie further from one edge or both than is given, and one just inside the true gap may be missed."], "on_the_method": {"known_error": "Twenty donors' levels were 0.13 eV from measured ones on average, but the eight deeper than 0.1 eV were 0.3 off and the worst 1.2."}}, "run_times": {"this_property": ["Our DFT code, r²SCAN single point (28 atoms, 24 k-points): 12 s on 4 vCPUs (AMD EPYC).", "Our DFT code, HSE06 single point (28 atoms, 16 k-points): 62 s on 16 vCPUs (AMD EPYC).", "Our DFT code, r²SCAN single point with band energies (28 atoms, 54 k-points, bands at 4 k-points): 21 s on 4 vCPUs (AMD EPYC).", "Our DFT code, r²SCAN DFPT Γ-point phonons, permittivity and Born charges with their ground state (28 atoms, 24 k-points, further k-points of its own for the field's response): 67 s on 16 vCPUs (AMD EPYC).", "pydefect, finite-size charge corrections, 15 runs: 2 to 3 s each on 4 vCPUs, summing to 32 s.", "Its runs, timed or not, include those on the perfect crystal, and the semilocal search for the defect's structures."]}}